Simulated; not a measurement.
{"material": "amorphous SiO₂/largely crystalline HfO₂ with an oxide layer of 50% P and 50% U", "family": "dipole layers between amorphous silica and largely crystalline hafnia", "design": {"dopant": "U", "codopant": "P", "share": 50}, "added_cations_1e14_per_cm2": {"P": 3.63, "U": 3.63}, "method": "Learned potentials made this structure. NEP89 quenched the two films, and PET-MAD relaxed them, and then, with every mass set to 25 u, melted the middle of the stack at 5000 K, held it at 3200 K for 4.5 ps, cooled it to 1400 K in 9 ps and then to 100 K, and relaxed it. r²SCAN at 500 eV (PAW, Γ point, dipole correction) then relaxed it for up to 12 steps, towards 0.12 eV/Å. Atoms tagged 0 stayed where the potentials put them, and those tagged 2 moved as one body. The undoped stacks' and crystalline oxides' values were calculated beforehand in the DFT code, with the same PAW files. A threshold shift is the vacuum step of a blank, which is the same stack with a layer of HfO₂, less this stack's. In trials with P alone, no chain of bonds joined the silica to the hafnia in 3 of 16 cells. The shift of such a cell is that of two separate faces with the oxide between them, and not of a bonded gate stack.", "check_against_measurements": "This method missed its check: for six elements, differences between mean shifts were 0.32 V off, where 0.25 was allowed and predicting no change gives 0.44. That supports a large change's direction, and not its size. The other quantities are unchecked. No measured shift was compared for P. No measured shift was compared for U.", "limits": "There is no silicon channel, gate metal or fixed charge, and the layer was put at the interface by hand. The potentials have no explicit long-range electrostatics. PET-MAD's energies favour large dipoles more than r²SCAN's do, so it probably exaggerates differences between layers. The slab's free faces can set its gap. The melt's height is fixed by an assumed volume for each oxide, which the added thickness mostly repeats.", "note": "This is one small glass. Its step scatters from glass to glass by 0.6 to 1.2 V, depending on the layer, so only the mean of many is a prediction. A state's shares are as the DFT code divides it among the atoms, and another division would give other shares.", "zero_of_the_shifts": "The blank only adds HfO₂ to HfO₂, which should shift nothing, yet its vacuum step lies 0.26 ± 0.05 V from that of the stack with no layer, for an unknown cause. So the zero of these shifts is unsure by about that much, and those from the blank were mostly more negative than the measured ones.", "threshold_shift_of_all_cells_V": {"mean": -0.467, "standard_error": 0.073, "cells": 119, "mean_from_the_stack_with_no_layer": -0.19}, "r2SCAN": {"vacuum_step_hafnia_less_silica_eV": -0.752, "slab_gap_eV": 0.953, "highest_filled_state_shares": {"O": 0.96, "Si": 0.0, "Hf": 0.04, "U": 0.0, "P": 0.0}, "lowest_empty_state_shares": {"O": 0.09, "Si": 0.0, "Hf": 0.0, "U": 0.9, "P": 0.0}, "threshold_shift_V": -1.154, "largest_force_left_eV_per_angstrom": 0.081, "dopants": {"P": {"effective_coordination_number": 3.98, "oxygen_bond_angstrom": 1.538, "share_of_its_oxygens_on_Si": 0.06, "share_of_its_oxygens_on_Hf": 0.69}, "U": {"effective_coordination_number": 4.96, "oxygen_bond_angstrom": 2.05, "share_of_its_oxygens_on_Si": 0.35, "share_of_its_oxygens_on_Hf": 0.39}}, "Si_O_Si_bridges": 43, "oxygens_on_one_Si": 10, "O_O_bonds": 0}, "structure_from_the_learned_potentials": {"cell_angstrom": [10.5, 10.5, 31.0], "elements": "O O O O O Si O Si O O O O Si O Si O Si O Si O O O O Si O Si Si Si O Si O O O Si O Si Si O Si Si O O Si O O Si O Si O O O O O O O Si Si O O O O Si O O O O O O Si O O Si O Hf O O O O Hf Hf O O Hf O O Hf O O Hf O Hf O O O O O Hf O Hf O O O O O O O Hf O O O Hf Hf Hf O O Hf O Hf Hf O O O Hf Hf Hf O O O O O O Hf Hf Hf O O Hf O O O O O O Hf O U O O O U O P U O O O O P O O P O O O O U O O O O P O O O", "tags": "000101110101011001100000000101101110000000101101110011000101111110111101122221211211221121212222121122221221211221121212221111222112111211111212111111111111111111111111111111", "positions_angstrom": [[1.98, 3.914, 8.235], [7.871, 2.614, 8.352], [5.545, 5.747, 6.857], [4.834, 7.728, 10.335], [4.013, 0.08, 6.276], [2.001, 1.693, 12.288], [3.646, 4.878, 11.206], [0.729, 4.616, 12.072], [9.98, 6.447, 5.475], [8.489, 4.94, 9.651], [4.756, 4.007, 8.624], [6.22, 1.023, 12.299], [0.583, 4.335, 8.964], [6.717, 9.562, 10.444], [3.995, 8.428, 11.524], [0.914, 9.46, 9.214], [7.845, 2.907, 6.738], [1.341, 3.154, 12.307], [2.115, 10.395, 9.819], [8.814, 4.104, 6.216], [8.344, 1.584, 5.902], [6.611, 7.559, 8.534], [1.002, 4.284, 5.821], [5.262, 9.753, 6.893], [1.362, 9.98, 6.7], [8.335, 0.04, 6.424], [10.143, 5.045, 6.315], [9.982, 6.036, 14.27], [5.351, 8.254, 6.269], [3.931, 4.529, 15.531], [10.306, 7.78, 19.631], [2.798, 0.661, 8.528], [3.68, 0.973, 19.882], [6.379, 9.962, 11.992], [3.562, 1.665, 12.714], [9.176, 7.733, 6.113], [5.084, 4.227, 7.055], [10.095, 8.07, 7.41], [2.203, 3.553, 6.647], [0.196, 9.522, 7.765], [6.27, 3.27, 6.487], [4.989, 9.603, 8.48], [5.063, 2.165, 12.261], [9.394, 0.018, 7.68], [8.039, 3.091, 11.015], [4.754, 4.131, 10.234], [2.123, 1.965, 6.342], [3.266, 5.698, 12.583], [7.554, 9.219, 12.848], [6.06, 4.998, 10.518], [6.756, 10.362, 6.764], [8.835, 9.25, 5.496], [3.589, 7.264, 12.517], [4.949, 9.36, 12.418], [10.26, 2.956, 9.137], [2.582, 0.539, 6.929], [6.294, 7.138, 6.986], [2.912, 9.359, 10.776], [7.734, 7.048, 6.305], [3.735, 5.095, 14.008], [10.008, 7.564, 13.631], [7.556, 4.724, 10.988], [4.13, 0.443, 16.314], [1.675, 5.76, 12.655], [1.691, 1.085, 10.823], [10.331, 5.324, 7.918], [4.837, 2.592, 10.704], [0.655, 4.928, 10.474], [8.713, 3.286, 9.528], [5.601, 3.44, 13.065], [3.7, 4.014, 6.238], [5.837, 8.622, 9.453], [8.446, 6.18, 14.9], [1.9, 7.186, 23.998], [5.397, 0.503, 25.525], [0.149, 0.816, 23.699], [5.396, 3.31, 25.463], [0.787, 5.494, 18.564], [8.9, 1.936, 23.992], [6.712, 8.707, 21.36], [10.003, 4.862, 13.12], [1.897, 0.503, 25.52], [3.706, 2.751, 21.144], [7.491, 10.328, 20.732], [5.401, 8.563, 25.471], [5.4, 7.187, 24.002], [4.953, 4.398, 21.446], [9.677, 0.335, 18.39], [3.65, 9.851, 25.097], [1.994, 7.088, 21.876], [0.151, 9.853, 25.095], [7.924, 3.41, 14.543], [3.649, 0.817, 23.705], [8.9, 5.75, 25.522], [5.395, 5.749, 25.525], [7.153, 8.595, 23.52], [9.042, 0.884, 20.181], [0.149, 6.069, 23.703], [0.161, 1.849, 17.663], [5.336, 7.138, 21.925], [1.898, 5.749, 25.518], [3.649, 6.07, 23.702], [1.896, 3.31, 25.458], [7.149, 6.071, 23.71], [7.397, 2.459, 19.596], [3.643, 3.339, 23.508], [0.147, 4.599, 25.087], [4.198, 6.116, 19.386], [0.149, 8.59, 23.517], [8.691, 6.224, 18.148], [0.34, 3.394, 21.348], [3.645, 4.6, 25.089], [5.398, 1.935, 23.996], [8.868, 2.418, 21.799], [5.485, 2.015, 21.851], [7.15, 9.853, 25.101], [10.294, 10.352, 21.233], [1.898, 1.935, 23.989], [6.147, 6.087, 18.756], [1.902, 8.561, 25.466], [8.898, 3.311, 25.461], [0.144, 3.341, 23.504], [2.615, 4.801, 18.529], [2.75, 9.433, 16.755], [0.574, 8.606, 21.3], [5.932, 7.114, 17.045], [7.147, 3.344, 23.51], [7.149, 0.82, 23.711], [8.901, 8.562, 25.474], [3.797, 9.373, 18.571], [1.936, 0.613, 17.62], [7.147, 4.6, 25.094], [6.915, 3.416, 21.408], [3.74, 6.054, 21.397], [8.808, 7.668, 21.847], [8.904, 0.504, 25.522], [8.858, 6.408, 20.304], [4.1, 3.276, 18.996], [1.927, 2.149, 21.893], [7.24, 5.14, 20.428], [10.45, 2.486, 19.651], [3.658, 8.593, 23.515], [9.265, 8.41, 16.271], [8.9, 7.189, 24.003], [8.628, 2.724, 17.438], [10.393, 6.948, 17.49], [7.66, 5.556, 12.341], [9.597, 10.387, 14.355], [1.153, 0.792, 13.34], [3.824, 1.859, 17.541], [2.324, 9.448, 20.597], [3.656, 9.903, 20.01], [6.844, 4.822, 14.192], [4.851, 9.478, 20.839], [3.581, 2.966, 15.74], [7.044, 7.592, 19.737], [1.579, 7.878, 17.328], [0.494, 0.424, 14.692], [9.986, 5.116, 21.182], [0.373, 5.916, 15.597], [7.247, 2.861, 18.063], [0.346, 1.633, 15.593], [4.155, 8.292, 15.734], [6.725, 4.308, 18.029], [5.964, 6.968, 14.505], [8.423, 8.567, 14.544], [5.551, 4.579, 15.752], [2.376, 4.421, 20.702], [6.13, 1.971, 17.495], [1.884, 3.092, 17.816], [5.604, 7.846, 15.729], [3.266, 5.378, 16.727], [1.384, 9.829, 15.281], [6.585, 9.055, 15.602]]}, "structure_after_r2SCAN": {"cell_angstrom": [10.5, 10.5, 31.0], "elements": "O O O O O Si O Si O O O O Si O Si O Si O Si O O O O Si O Si Si Si O Si O O O Si O Si Si O Si Si O O Si O O Si O Si O O O O O O O Si Si O O O O Si O O O O O O Si O O Si O Hf O O O O Hf Hf O O Hf O O Hf O O Hf O Hf O O O O O Hf O Hf O O O O O O O Hf O O O Hf Hf Hf O O Hf O Hf Hf O O O Hf Hf Hf O O O O O O Hf Hf Hf O O Hf O O O O O O Hf O U O O O U O P U O O O O P O O P O O O O U O O O O P O O O", "tags": "000101110101011001100000000101101110000000101101110011000101111110111101122221211211221121212222121122221221211221121212221111222112111211111212111111111111111111111111111111", "positions_angstrom": [[1.98, 3.914, 8.235], [7.871, 2.614, 8.352], [5.545, 5.747, 6.857], [4.835, 7.721, 10.326], [4.013, 0.08, 6.276], [2.121, 1.628, 12.269], [3.7, 4.846, 11.216], [0.833, 4.53, 12.067], [9.98, 6.447, 5.475], [8.514, 4.947, 9.613], [4.756, 4.007, 8.624], [6.326, 0.969, 12.278], [0.583, 4.335, 8.964], [6.758, 9.51, 10.447], [4.017, 8.411, 11.532], [0.914, 9.46, 9.214], [7.845, 2.907, 6.738], [1.475, 3.09, 12.336], [2.136, 10.372, 9.812], [8.814, 4.104, 6.216], [8.344, 1.584, 5.902], [6.611, 7.559, 8.534], [1.002, 4.284, 5.821], [5.262, 9.753, 6.893], [1.362, 9.98, 6.7], [8.335, 0.04, 6.424], [10.143, 5.045, 6.315], [10.156, 5.901, 14.237], [5.351, 8.254, 6.269], [4.105, 4.415, 15.49], [10.599, 7.52, 19.554], [2.798, 0.661, 8.528], [3.967, 0.748, 19.793], [6.452, 9.9, 12.0], [3.688, 1.613, 12.672], [9.176, 7.733, 6.113], [5.084, 4.227, 7.055], [10.095, 8.07, 7.41], [2.203, 3.553, 6.647], [0.196, 9.522, 7.765], [6.27, 3.27, 6.487], [4.989, 9.603, 8.48], [5.186, 2.121, 12.232], [9.394, 0.018, 7.68], [8.052, 3.121, 11.011], [4.811, 4.13, 10.228], [2.123, 1.965, 6.342], [3.347, 5.664, 12.598], [7.63, 9.185, 12.88], [6.095, 5.037, 10.504], [6.756, 10.362, 6.764], [8.835, 9.25, 5.496], [3.623, 7.239, 12.528], [5.01, 9.319, 12.418], [10.26, 2.956, 9.137], [2.582, 0.539, 6.929], [6.294, 7.138, 6.986], [2.925, 9.343, 10.795], [7.734, 7.048, 6.305], [3.894, 5.051, 13.992], [10.092, 7.429, 13.578], [7.594, 4.755, 10.954], [4.332, 0.29, 16.223], [1.754, 5.671, 12.705], [1.753, 1.084, 10.8], [10.331, 5.324, 7.918], [4.968, 2.593, 10.692], [0.715, 4.885, 10.487], [8.717, 3.287, 9.519], [5.755, 3.382, 13.052], [3.7, 4.014, 6.238], [5.839, 8.617, 9.449], [8.659, 5.999, 14.934], [2.204, 6.942, 23.933], [5.702, 0.259, 25.461], [0.454, 0.573, 23.635], [5.701, 3.066, 25.399], [1.013, 5.268, 18.439], [9.205, 1.692, 23.928], [6.988, 8.48, 21.301], [10.084, 4.733, 13.09], [2.202, 0.26, 25.456], [3.999, 2.509, 21.092], [7.771, 10.101, 20.685], [5.706, 8.32, 25.407], [5.705, 6.944, 23.938], [5.249, 4.16, 21.375], [9.929, 0.126, 18.307], [3.955, 9.608, 25.033], [2.285, 6.857, 21.801], [0.456, 9.61, 25.031], [8.079, 3.28, 14.55], [3.954, 0.574, 23.641], [9.204, 5.507, 25.458], [5.699, 5.506, 25.461], [7.458, 8.352, 23.456], [9.316, 0.646, 20.129], [0.454, 5.826, 23.639], [0.384, 1.658, 17.626], [5.636, 6.896, 21.853], [2.202, 5.506, 25.454], [3.954, 5.827, 23.638], [2.2, 3.067, 25.394], [7.453, 5.827, 23.646], [7.654, 2.234, 19.514], [3.947, 3.096, 23.444], [0.451, 4.356, 25.023], [4.462, 5.889, 19.344], [0.454, 8.347, 23.453], [8.958, 6.014, 18.082], [0.63, 3.15, 21.302], [3.95, 4.356, 25.025], [5.703, 1.692, 23.932], [9.164, 2.166, 21.725], [5.782, 1.778, 21.775], [7.455, 9.61, 25.037], [10.589, 10.11, 21.141], [2.203, 1.691, 23.925], [6.411, 5.86, 18.737], [2.207, 8.318, 25.402], [9.203, 3.068, 25.397], [0.449, 3.098, 23.44], [2.866, 4.613, 18.515], [2.955, 9.25, 16.679], [0.861, 8.367, 21.251], [6.161, 6.966, 17.056], [7.452, 3.101, 23.446], [7.454, 0.577, 23.647], [9.206, 8.319, 25.41], [4.029, 9.152, 18.46], [2.191, 0.425, 17.563], [7.452, 4.357, 25.03], [7.206, 3.175, 21.348], [4.035, 5.82, 21.369], [9.13, 7.438, 21.778], [9.209, 0.26, 25.458], [9.143, 6.165, 20.264], [4.375, 3.074, 18.926], [2.224, 1.907, 21.821], [7.524, 4.898, 20.347], [10.723, 2.269, 19.583], [3.963, 8.35, 23.451], [9.433, 8.251, 16.213], [9.205, 6.946, 23.938], [8.876, 2.526, 17.361], [10.621, 6.775, 17.433], [7.738, 5.561, 12.323], [9.792, 10.163, 14.301], [1.313, 0.661, 13.291], [4.045, 1.684, 17.466], [2.604, 9.226, 20.514], [3.928, 9.675, 19.907], [7.034, 4.694, 14.167], [5.135, 9.224, 20.704], [3.837, 2.833, 15.659], [7.339, 7.355, 19.692], [1.803, 7.709, 17.303], [0.68, 0.232, 14.635], [10.271, 4.87, 21.118], [0.62, 5.8, 15.519], [7.494, 2.652, 17.991], [0.528, 1.425, 15.55], [4.389, 8.117, 15.705], [6.979, 4.102, 17.945], [6.316, 6.95, 14.519], [8.532, 8.413, 14.523], [5.726, 4.553, 15.708], [2.641, 4.192, 20.649], [6.374, 1.78, 17.404], [2.182, 2.891, 17.739], [5.851, 7.741, 15.775], [3.447, 5.223, 16.708], [1.597, 9.642, 15.191], [6.797, 8.986, 15.699]]}, "run_times": ["melt and quench of 2 cells with the learned potential PET-MAD, 64 runs (174 atoms): 2,369 to 5,615 s each on 4 vCPUs (AMD EPYC, Intel Xeon).", "r²SCAN relaxation, 128 runs (174 atoms): 483 to 8,116 s each on 16 vCPUs (AMD EPYC, Intel Xeon).", "HSE06 single point, 4 runs (174 atoms): 619 to 844 s each on 16 vCPUs (AMD EPYC)."]}